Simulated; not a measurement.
{"formula": "LiCaAlF6", "space_group": "P-31c", "property": "relaxed structure and ground state", "method": {"name": "SCAN", "program": "VASP 6.6.1", "in_general": "The crystal is relaxed with density functional theory in VASP, a plane-wave PAW code, using SCAN, a meta-GGA functional, with spin. DFT starts from a learned potential's guess (PET-MAD or PET-OMat) where that lies near the starting structure, and from the starting structure too where the guess goes far. A few collinear magnetic orders are tried wherever a moment survives, and the relaxation keeps the starting symmetry unless such an order lowers it. All this is at 0 K, for perfectly ordered crystals, without zero-point energy, spin–orbit coupling, a Hubbard U or long-range dispersion forces. VASP gives the energies, forces and stresses, and our own optimiser moves the atoms and the cell, with the stress corrected for the finite cutoff."}, "values": {"volume_Å3_per_atom": 11.43, "density_g_per_cm3": 3.03, "formation_energy_eV_per_atom": -3.9, "band_gap_eV": 8.77, "least_direct_gap_eV": 8.81, "magnetic_order": "none"}, "structure": {"cell": {"a": 4.969, "c": 9.622}, "sites": [["Li", "2c", "1/3", "2/3", 0.25], ["Ca", "2b", 0, 0, 0], ["Al", "2d", "2/3", "1/3", 0.25], ["F", "12i", 0.028, 0.3753, 0.6433]], "relaxed_in": "SCAN", "starting_structure": "a measured one from the Crystallography Open Database", "before_relaxation": {"space_group": "P-31c", "cell": {"a": 5.007, "c": 9.642}, "sites": [["Li", "2c", "1/3", "2/3", 0.25], ["Ca", "2b", 0, 0, 0], ["Al", "2d", "2/3", "1/3", 0.25], ["F", "12i", 0.0311, 0.3769, 0.6434]]}}, "measured": ["Measured at an unlisted temperature: a = 5.007 Å and c = 9.642 Å (Crystallography Reports 38, 446, 1993; COD 9012618). The relaxed volume is 1.7% smaller. In the measured cell, the relaxed fractional coordinates put every atom within 0.02 Å of its measured place."], "notes_on_the_results": {"notes": ["Relaxed LiCaAlF₆: space group P-31c, 18 atoms in the primitive cell, 11.43 Å³ per atom, 3.03 g/cm³", "Neighbours: Li has 6 F at 1.99 Å [LiF₆ octahedron, angles 77 to 96°]. Ca has 6 F at 2.27 Å [CaF₆ octahedron, angles 87 to 93°]. Al has 6 F at 1.80 Å [AlF₆ octahedron]. F has 1 Al at 1.80 Å, 1 Li at 1.99 Å and 1 Ca at 2.27 Å. The shortest Li–Al distance is 2.87 Å, Li–Ca 3.74 Å and Ca–Al 3.74 Å.", "Formation energy: −3.900 eV per atom, from bcc Li (space group Im-3m), fcc Ca (space group Fm-3m), fcc Al (space group Fm-3m) and F₂ molecules.", "Magnetism: no moments survive from a start with parallel spins.", "Band gap (SCAN): 8.77 eV, indirect, from a point near k = (0.24, 0.19, 0.04) to Γ. The least direct gap is 8.81 eV, at Γ. Here k is in the reciprocal axes of the conventional cell."]}, "run_times": {"this_calculation": ["VASP, SCAN single point, 2 runs (18 atoms): 3.6 min (108 k-points) and 3.9 min (32 k-points, spin-polarised, light settings) on 4 vCPUs.", "The learned potential PET-OMat, finite-difference Hessian to precondition DFT's relaxation (18 atoms): 10 s on 4 vCPUs (AMD EPYC).", "VASP, SCAN relaxation (18 atoms, 32 k-points, 3 steps): 3.3 min on 16 vCPUs (AMD EPYC).", "VASP, SCAN single point with band energies (18 atoms, 48 k-points, bands at 77 k-points): 5.8 min on 16 vCPUs (AMD EPYC).", "Together these used 2.9 vCPU-hours."]}}